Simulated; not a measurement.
{"step": "Mo(NH3)P(PF3)2* → MoP(PF3)2* + NH3*", "face": "β-Mo₂N(001)", "about": "Part of a network of reactions for the thermal atomic layer deposition of Mo2N on itself. The slab was cut from the crystal at rev-vdW-DF2's lattice (a = 4.244, c = 7.987 Å), and is 10.3 Å thick, with its lowest 67% of atoms held and Mo and N outermost. In rev-vdW-DF2 it had the lowest surface energy of 12 endings with the film's own formula, of 8 low-index faces that aren't polar, each in its smallest cell. In rev-vdW-DF2's tests of this slab with Cl, CO and an adatom, a finer k-mesh than the energies' moved an energy of adsorption by up to 0.03 eV (1.3%), a wider cell (where the site was the same) by 0.01 eV (0.4%), and more held layers by 0.01 eV (0.6%), where the percentages are of those energies' mean size. In rev-vdW-DF2 3.5% of the bulk crystal's phonon modes are imaginary, down to 125i cm⁻¹, so it may distort, though this slab didn't. By that functional's static energies this ending would take up more N wherever the film is stable, so a lone fragment here binds to a face that would probably be partly covered. Vibrations are taken on a rigid slab, so by the reduced mass the stretch of a bond to one of its N, other than H's, can be a quarter or more too low. The film is taken to be this form of the crystal, though it may grow in another, or be amorphous.", "method": "Plane-wave PAW DFT in our DFT code. rev-vdW-DF2 made the structures and vibrations, from starts that learned potentials proposed, and r²SCAN+rVV10, optB88-vdW and RPBE are single points on those structures. optB88-vdW is close kin to rev-vdW-DF2, so their agreement shows little, and RPBE has no dispersion, so it binds large fragments too weakly. A star marks what is adsorbed. Each fragment is alone in its cell on a clean face, where a film that grows is crowded and rough. Energies are electronic, with no zero-point energy unless they say so. The slab is Mo108N54, with its lowest 108 atoms held, in a cell of 1.62 nm² by 27.5 Å, with a dipole correction. Its k-mesh is 2×2 shifted for structures and 2×2 shifted for energies, which are extrapolated from a Gaussian smearing of 0.2 eV. Each energy had a search for lower electronic states. rev-vdW-DF2's also tested for a magnet, and the other methods have spin only where it found one. Wavenumbers are with the slab held still, so by the reduced mass the stretch of a bond to one of its atoms is too low, by up to about half where that atom is much the lighter. Reactants and products are each at their lowest found, and apart, from runs that aren't among those timed here. Atoms count as bonded within 1.22 times the sum of their covalent radii plus 0.1 Å, and hollows of different stacking aren't told apart.", "search": "The learned potential PET-MAD began 18 scans and 40 guesses with the bonds half made, and refined the lowest, which it also tried at 24 other places. Another learned potential climbed from 32 copies of the lowest tops. DFT tried 3 of the lowest paths, and a lower one may exist. Moves between sites and conformers are taken to be faster than the step. One calculator jumped between all these structures, which is the likely cause of any warning on its trajectory's energy.", "known_errors": ["Against 15 barriers of small molecules on Ru, Rh, Ir and NiAl, derived from measurements (three are those of functionals that match molecular beams, one of them RPBE), the mean absolute error was 0.41 eV (46% of the mean size) in rev-vdW-DF2, 0.50 (55%) in r²SCAN+rVV10, 0.35 (39%) in optB88-vdW and 0.16 (18%) in RPBE. On average rev-vdW-DF2 put the 7 from the gas 0.56 eV (77%) too low, the 5 splittings on the surface 0.29 eV (31%) too low and the 3 recombinations 0.28 eV (22%) too high. In rev-vdW-DF2, 29 differences between them of over 0.2 eV (0.87 on average) were 58% off, and 86% had the right sign. So rev-vdW-DF2 missed our pass mark (0.2 eV and 25%, with differences under 50% off and 85% right in sign). RPBE met it. Trends between faces are barely tested. No measured case had a halogen, a precursor or a large ligand, or was on Mo or a silicide.", "In all 26 whole reactions that were checked against tabulated enthalpies (of metal halides, carbonyls and RuO₄), all four methods put the way from the gaseous precursor to the film too far uphill, by a mean 1.6 to 1.9 eV a molecule (47% to 57% of the mean size). Their spread doesn't show this error, and how it's shared among the steps is unknown.", "A random 162 steps were searched again on PET-MAD alone, about three times as hard and from another seed. In rev-vdW-DF2 its top was over 0.1 eV lower (about 14% of a typical barrier) in 24, and that much higher in 11. Only 10 of the lower ones were converged saddles that lead to the products, and those were at most 0.5 eV lower.", "As a test of the program alone, VASP made r²SCAN+rVV10 single points on the same structures for 1099 steps of smaller fragments without spin. Its barriers differed from our DFT code's by a mean 0.004 eV (0.6% of their mean size), and by at most 0.03."], "outcome": "The top is a saddle that was converged on DFT's forces, with a negative curvature along its mode. DFT relaxations from its two sides gave the structures before and after it. Those could stop at 0.05 eV/Å, so either may be a shelf and no true minimum.", "top_above_the_reactants_eV": {"rev-vdW-DF2": 1.05, "r²SCAN+rVV10": 1.11, "optB88-vdW": 1.07, "RPBE": 1.12, "range": "0.07 eV, 6% of their mean size (0.06 eV without RPBE)"}, "reaction_energy_eV": {"rev-vdW-DF2": 0.23, "r²SCAN+rVV10": 0.31, "optB88-vdW": 0.24, "RPBE": 0.22, "range": "0.09 eV, 36% of their mean size (0.08 eV without RPBE)", "signs": "agree"}, "rates": {"about": "By transition-state theory, at kT/h over the highest in free energy of the top and the two sides, with no tunnelling, diffusion or count of equivalent paths. Where two fragments meet, a constant is per site, and is to be multiplied by both coverages. The adsorbate's atoms vibrate harmonically on a rigid slab, with imaginary modes and those under 50 cm⁻¹ raised to that, which understates the entropy of what is loosely bound.", "°C": [200, 300, 400], "forward": {"rev-vdW-DF2_zero_point_change_to_the_top_eV": -0.06, "rev-vdW-DF2_prefactor_over_the_top_at_300_°C_per_s": "5.9e+12", "log10_rate_constant_per_s": {"rev-vdW-DF2": [2.1, 4.0, 5.4], "r²SCAN+rVV10": [1.5, 3.5, 4.9], "optB88-vdW": [2.0, 3.9, 5.3], "RPBE": [1.4, 3.5, 4.9], "range": [0.7, 0.5, 0.5], "range_without_RPBE": [0.6, 0.5, 0.5]}}, "backward": {"rev-vdW-DF2_zero_point_change_to_the_top_eV": -0.04, "rev-vdW-DF2_prefactor_over_the_top_at_300_°C_per_s": "4.1e+12", "log10_rate_constant_per_s": {"rev-vdW-DF2": [4.2, 5.7, 6.7], "r²SCAN+rVV10": [4.4, 5.9, 6.9], "optB88-vdW": [4.2, 5.7, 6.8], "RPBE": [3.5, 5.1, 6.2], "range": [0.9, 0.8, 0.7], "range_without_RPBE": [0.2, 0.2, 0.2]}}}, "in_rev-vdW-DF2": {"apart": {"Mo(NH3)P(PF3)2*": "Mo to 4 Mo and 1 N; F to 1 Mo; P to 4 Mo", "MoP(PF3)2*": "Mo to 3 Mo and 1 N; F to 1 Mo (×2); P to 4 Mo", "NH3*": "N to 1 Mo"}, "along_the_path": {"before": {"eV_against_the_top_on_the_structures_mesh": -1.04, "parting_Mo1–N10_Å": 2.28, "bonded": "Mo to 4 Mo and 1 N; F to 1 Mo; P to 4 Mo"}, "top": {"eV_against_the_top_on_the_structures_mesh": 0.0, "parting_Mo1–N10_Å": 2.7, "bonded": "Mo to 4 Mo and 1 N; F to 1 Mo; N to 1 Mo; P to 4 Mo"}, "after": {"eV_against_the_top_on_the_structures_mesh": -0.15, "parting_Mo1–N10_Å": 3.24, "bonded": "Mo to 3 Mo and 1 N; F to 1 Mo; N to 1 Mo; P to 4 Mo"}}, "at_the_top": {"bonds_to_the_slab_Å": {"Mo1–N(s)": [2.05], "Mo1–Mo(s)": [2.69, 2.9, 2.99, 3.33], "F5–Mo(s)": [2.4], "N10–Mo(s)": [2.56], "P14–Mo(s)": [2.49, 2.58, 2.59, 2.65]}, "own_bonds_Å": {"Mo1–P3": 2.28, "F2–P3": 1.6, "P3–F4": 1.6, "P3–F5": 1.69, "Mo1–P7": 2.33, "F6–P7": 1.62, "P7–F8": 1.63, "P7–F9": 1.59, "Mo1–P14": 2.54}, "bader_charge_e": -0.97, "bader_charges_e": {"Mo1": 0.7, "F2": -0.81, "P3": 1.97, "F4": -0.79, "F5": -0.81, "F6": -0.8, "P7": 1.97, "F8": -0.83, "F9": -0.8, "N10": -1.09, "P14": -0.81}, "work_function_eV": {"clean": 4.16, "with_it": 4.46}, "d_band_centre_of_the_bonded_atoms_when_clean_eV": -0.32, "largest_move_of_a_slab_atom_Å": 0.27, "wavenumbers_cm-1": "164i 19 36 43 49 76 83 104 115 125 144 154 169 183 190 209 227 234 253 262 291 323 333 345 349 361 443 480 490 528 536 676 722 750 770 806 1147 1542 1564 3228 3329 3369", "structure_Å": "Mo1 0.00 0.00 1.70; F2 -3.06 1.14 2.73; P3 -1.50 1.46 2.62; F4 -1.35 2.03 4.10; F5 -1.80 3.00 2.02; F6 -0.40 -2.07 4.19; P7 -1.15 -1.70 2.81; F8 -1.36 -3.26 2.42; F9 -2.61 -1.55 3.41; N10 2.31 -1.26 2.30; H11 3.27 -0.88 2.37; H12 2.37 -2.28 2.17; H13 1.87 -1.08 3.21; P14 1.89 1.63 1.25; Mo(s) -0.07 1.65 -0.43; Mo(s) -0.08 -2.62 -0.35; N(s) -0.08 -0.57 -0.27; Mo(s) -2.24 -0.48 -0.23; Mo(s) 2.17 -0.52 -0.15; Mo(s) -2.22 3.67 -0.25; Mo(s) 4.07 1.61 -0.25; Mo(s) 2.08 3.62 -0.24"}}, "notes": ["Whatever has over nine atoms other than H is in a wider cell than the rest. Each energy is taken against its own cell's clean slab."], "doubts": ["Some of these results are doubtful; see the notes after them."], "notes_on_the_results": {"doubts": ["NH3* had the program's warning on its electronic state: density in vacuum."]}, "run_times": ["a search for a fragment's poses with the learned potential PET-MAD (176 atoms): 3,903 s on 16 vCPUs (Intel Xeon).", "a search for a step's saddles with the learned potential PET-MAD (176 atoms): 4,137 s on 16 vCPUs (AMD EPYC).", "rev-vdW-DF2 search for a saddle and its ends in our DFT code, with the learned potential PET-MAD choosing the steps, 2 runs (176 atoms): 1,669 to 16,350 s each on 16 vCPUs (AMD EPYC, Intel Xeon).", "rev-vdW-DF2 relaxation of a slab in our DFT code (162 atoms): 446 s on 16 vCPUs (Intel Xeon).", "rev-vdW-DF2 single point on a slab in our DFT code, with a search for lower electronic states, 3 runs (162 to 176 atoms): 73 to 807 s each on 16 vCPUs (AMD EPYC, Intel Xeon).", "r²SCAN+rVV10 single point on a slab in our DFT code, with a search for lower electronic states, 2 runs (162 to 176 atoms): 198 to 229 s each on 16 vCPUs (AMD EPYC).", "optB88-vdW single point on a slab in our DFT code, with a search for lower electronic states, 2 runs (162 to 176 atoms): 88 to 130 s each on 16 vCPUs (AMD EPYC, Intel Xeon).", "RPBE single point on a slab in our DFT code, with a search for lower electronic states, 2 runs (162 to 176 atoms): 68 to 148 s each on 16 vCPUs (AMD EPYC, Intel Xeon).", "searches for saddles and their ends with a learned potential, and not DFT (176 atoms): 45 s on one shared H100.", "rev-vdW-DF2 force constants of an adsorbate by finite differences in our DFT code, 3 runs (176 atoms): 1,324 to 1,940 s each on 16 vCPUs (AMD EPYC, Intel Xeon)."]}